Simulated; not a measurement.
{"title": "Selective deposition: binding and first reactions of HfCp(NMe₂)₃ [(cyclopentadienyl)tris(dimethylamido)hafnium] on α-cristobalite SiO₂(101) with 4.9 Cl per nm²", "notation": "A star marks what is bound to the surface. Cp is cyclopentadienyl and NMe₂ is dimethylamido.", "series": [{"series": "Selective deposition: HfCp(NMe₂)₃ [(cyclopentadienyl)tris(dimethylamido)hafnium] on each surface", "what_changes": "the surface"}, {"series": "Selective deposition: each precursor on α-cristobalite SiO₂(101) with 4.9 Cl per nm²", "what_changes": "the precursor"}], "method": {"slab": "The slab was cut from the bulk crystal, with two sheets of tetrahedra. Its lowest layers are held at the bulk's places, and their cut bonds are capped with H. Its top was annealed with the learned potential PET-MAD-S 1.6, and r²SCAN+rVV10 then chose among several forms. For this record DFT relaxed all but the 40 held atoms of the slab's 104 (Si₃₂H₈O₅₆Cl₈), in a periodic cell of 12.86 by 12.86 Å at 99° (1.63 nm²) that is 30 Å high.", "dft": "Plane-wave PAW DFT, with a cutoff of 540 eV (around which the plane waves fade out), the Γ point alone, Gaussian smearing of 0.01 eV and a dipole correction. Each gas is one molecule in a box, at the same cutoff. Structures were converged on r²SCAN+rVV10's own forces, to 0.03 eV/Å unless a doubt says otherwise, by our optimiser, in which a learned potential only chooses the next point. Each energy is then a single point with a search for lower electronic states, magnetic ones included. The values in HSE06-D3(BJ), optB88-vdW, rev-vdW-DF2 and ωB97M-V are such single points on r²SCAN+rVV10's structures, and not those methods' own minima or saddles.", "search_for_poses": "Poses of the whole molecule were proposed by the learned potential PET-MAD-S 1.6.0 and another learned potential, from 240 starts and by brief heating. DFT relaxed 7 of the lowest. The bound state is the lowest that stayed whole, of those and of the reactions' own starts, and a lower one may exist.", "search_for_reactions": "The sorts of reaction were chosen by rule, from the molecule's groups and the face's sites. Each was searched with the potential PET-MAD (PET-MAD-S 1.6, learned from r²SCAN without spin), with D3(BJ) added, from many docked starts at a few sites of each kind and from the lowest poses, by climbing from half-made bonds and by driving them. A second search with a learned potential proposed further paths. DFT followed the likeliest paths of the likeliest sorts, going by their tops and by how firmly their products are held. A product is its own path's, and a lower one may lie at another site. A saddle has a negative curvature in DFT, and was followed down on both sides. No barrier was searched for between the gas, the bound state and a path's own start, unless its outcome or doubts say so. A lower path, or another reaction altogether, may exist.", "warnings": "The optimiser's points go through the program's interface for dynamics, which can warn of a trajectory's energy whenever the search jumps to an unrelated structure. A real change of electronic state at a given structure shows against its single point, and is then listed as a doubt.", "states": "All of these are r²SCAN+rVV10's, unless a key names another method. An atom's number is its place in the cell, and a bonded neighbour is any atom within about 1.3 times the sum of the covalent radii, which at a saddle can be a mere contact. Energies count from the surface before the step, with any arriving gas far away. An imaginary wavenumber is from DFT's curvature along a direction that the optimiser's model gave, so its size is a lower limit. A slab's gap and edges are those of the whole thin slab at its k-points, surface states and underside included, so they aren't the material's own. Where a molecule has no bound empty level, its LUMO is a state of its box. The dipole is the whole cell's, and is positive where its positive end is on top. Lists of vibrations hold the other atoms still, and so can give a smaller imaginary one. Positions are those of the molecule and the atoms that hold it, with the vacuum along +z."}, "known_errors": ["This method's transition states missed our check against measurements: r²SCAN+rVV10 put 18 of 19, mostly of small molecules on silicon and metals, lower against the gas than experiments do, and was off by 0.38 eV on average (76% of their mean size, or 3.7 decades in a rate at 250 °C), and rev-vdW-DF2 by 0.30 eV (59%). A second check judged r²SCAN+rVV10's mean errors by pass marks that we fixed beforehand. Its measurements are mostly of small molecules, and its desorptions mostly of weakly bound ones, near 200 K. The 55 free-energy barriers to desorption from metals were 22% off, mostly too high, which passes, but is no better than guessing one value for all (rev-vdW-DF2 was 30% off, mostly too low, and misses). Without Au and Ag r²SCAN+rVV10's error is 32%, which would miss. The 31 on bare oxides and graphite were 18% off, which passes (rev-vdW-DF2 was 29% off, and misses). The 20 prefactors of desorption were 1.5 decades off, mostly too high, which only just passes, but is no better than guessing one value for all. The 16 free-energy barriers to a first reaction on metals were 26% off, mostly too low, which misses (rev-vdW-DF2 was 26% off, mostly too low, and misses). The 14 free-energy barriers to a layer's decomposition on metals were 51% off, mostly too high, which misses, and is no better than guessing one value for all (rev-vdW-DF2 was 50% off, and misses). The worst was four times too high, in a perfect layer that left its fragments no free site, and 3 more layers gave no value. The 10 chances that a precursor reacts at a collision were 4.2 decades off, too high in 8, which misses, and is no better than guessing one value for all (rev-vdW-DF2 was 4.0 decades off, too high in 8, and misses). About half of those references are our estimates from the dose that saturates a face, whereas the calculation is for its best site. The 12 chances that H₂ or CH₄ reacts at a collision with a metal were 1.6 decades off, too high in 12, which passes (rev-vdW-DF2 was 1.0 decades off, too high in 10, and passes). The 43 full layers' densities were 27% off, which misses. On metals the outcome was right for 42 of 43 molecules that react on heating, and 18 of 27 that leave whole, which misses. Another 5 of its slowest cases hadn't ended. No rate was checked for a precursor of Mo, Ru or Hf, on a native oxide, or for any precursor on a layer.", "In r²SCAN+rVV10, 39 bound states moved by 0.02 eV on average (1% of the binding), and by 0.2 eV at most. The tops of 34 fastest reactions moved by 0.11 eV (11% of the barrier): four were lower by 0.1 to 0.5 eV, and three were higher, the worst by 0.8 and 1.2 eV. Once a slower reaction's top fell by 0.5 eV, which made it the fastest. Both searches share their potentials and their rules for sites, so they can miss the same path.", "Outside the rates, energies are electronic ones, extrapolated to no smearing, with no zero-point, thermal or entropy terms and no spin–orbit coupling. They hold for this slab and coverage, and the slab's size wasn't varied for this case.", "The face is one ideal slab, without steps, defects or impurities other than any that its description names, and it carries one such molecule in each cell.", "These are calculated steps on ideal slabs, and no forecast of whether or where a film grows, even where the methods agree. A rule that we built on such steps called 22 of 50 published cases of selective deposition rightly (44%), where always saying “no selectivity” gets 25."], "binding": {"value": {"quantity": "adsorption energy, which is negative where it binds. With its sign turned it's the barrier to desorption, if none lies in the way of adsorption", "eV": {"r²SCAN+rVV10": -0.62, "HSE06-D3(BJ)": -0.71, "optB88-vdW": -0.84, "rev-vdW-DF2": -0.55, "ωB97M-V": -0.73}, "agreement": "The slab's 5 methods with dispersion agree on the sign, and span 0.29 eV, or 47% of r²SCAN+rVV10's value."}, "relaxed_poses_above_the_lowest_in_r²SCAN+rVV10_eV": "0.00, 0.01, 0.03, 0.04, 0.04, 0.05, 0.08. These are the relaxations' own energies, before any search for a lower magnetic state.", "held_by": "no bond or hydrogen bond, going by distances", "shortest_distances_Å": {"its H to the face's Cl": 2.81}, "states": {"the surface alone": {"bonded_neighbours_Å": {"Cl101": "Si81 2.01", "Cl103": "Si83 2.01"}, "bader_charges_e": {"Cl101": -0.78, "Cl103": -0.78}, "gap_eV": {"r²SCAN+rVV10": 6.78, "HSE06-D3(BJ)": 7.74}, "band_edges_from_the_vacuum_eV": {"r²SCAN+rVV10": {"highest_filled": -8.57, "lowest_empty": -1.79}, "HSE06-D3(BJ)": {"highest_filled": -9.26, "lowest_empty": -1.52}}, "dipole_e_Å": -0.64}, "the free molecule": {"bonded_neighbours_Å": {"Hf105": "N135 2.04, N117 2.04, N126 2.05, C109 2.51, C108 2.53, C110 2.54, C106 2.55, C107 2.56", "H119": "C116 1.10", "H133": "C127 1.10"}, "bader_charges_e": {"Hf105": 2.35, "H119": -0.02, "H133": -0.02}, "homo_lumo_gap_eV": {"r²SCAN+rVV10": 3.76, "HSE06-D3(BJ)": 4.56}}, "the bound molecule": {"bonded_neighbours_Å": {"Cl101": "Si81 2.01", "Cl103": "Si83 2.01", "Hf105": "N135 2.04, N117 2.04, N126 2.05, C110 2.51, C106 2.51, C109 2.54, C107 2.55, C108 2.56", "H119": "C116 1.10", "H133": "C127 1.10"}, "bader_charges_e": {"Cl101": -0.78, "Cl103": -0.78, "Hf105": 2.35, "H119": -0.02, "H133": -0.02, "sum over the atoms from the gas": 0.02}, "gap_eV": {"r²SCAN+rVV10": 2.96, "HSE06-D3(BJ)": 3.83}, "dipole_e_Å": -0.6}}, "vibrations": {"method": "r²SCAN+rVV10, harmonic, with imaginary wavenumbers written as negative", "moving_atoms": "C11H23HfN3", "zero_point_energy_less_the_reactants_eV": 0.03, "wavenumbers_per_cm": [3232, 3223, 3217, 3204, 3203, 3106, 3104, 3086, 3082, 3079, 3040, 2977, 2967, 2961, 2960, 2956, 2948, 2934, 2928, 2924, 2923, 2922, 2915, 1508, 1505, 1505, 1490, 1487, 1487, 1481, 1478, 1476, 1469, 1465, 1464, 1463, 1461, 1453, 1451, 1450, 1427, 1424, 1423, 1389, 1387, 1283, 1274, 1273, 1270, 1173, 1165, 1154, 1152, 1149, 1148, 1147, 1101, 1099, 1097, 1086, 1081, 1076, 1075, 1074, 1037, 1033, 987, 972, 968, 903, 897, 862, 861, 804, 801, 795, 632, 630, 533, 531, 525, 337, 329, 319, 315, 303, 296, 284, 269, 258, 247, 243, 240, 216, 210, 201, 190, 185, 177, 128, 116, 98, 93, 85, 79, 63, 51, 42, 38, 32, 28, 27, 20, 12]}, "positions_Å": "Si81 5.24 12.28 12.83; Si83 8.97 9.12 12.83; Cl101 4.97 11.62 14.71; Cl103 8.70 8.42 14.70; Hf105 3.95 6.37 17.90; C106 2.60 4.57 16.79; C107 3.31 5.18 15.73; C108 4.68 4.91 15.92; C109 4.82 4.13 17.09; C110 3.53 3.91 17.63; H111 1.53 4.61 16.94; H112 2.88 5.78 14.94; H113 5.49 5.25 15.29; H114 5.75 3.76 17.51; H115 3.29 3.36 18.53; C116 3.44 9.32 17.37; N117 2.94 7.98 17.16; C118 1.74 8.01 16.35; H119 3.63 9.83 16.42; H120 2.71 9.94 17.92; H121 4.37 9.32 17.94; H122 1.29 7.02 16.26; H123 0.99 8.68 16.79; H124 1.95 8.39 15.33; C125 6.16 7.80 19.42; N126 5.89 6.96 18.27; C127 7.13 6.67 17.58; H128 5.25 7.99 19.99; H129 6.88 7.32 20.10; H130 6.59 8.76 19.12; H131 7.84 6.14 18.23; H132 6.97 6.07 16.69; H133 7.63 7.60 17.27; C134 3.80 5.45 20.77; N135 3.20 6.34 19.80; C136 2.02 6.98 20.32; H137 3.12 4.64 21.08; H138 4.71 4.98 20.37; H139 4.09 5.99 21.68; H140 1.24 6.25 20.61; H141 1.60 7.66 19.58; H142 2.25 7.56 21.23"}, "reactions": [{"sort": "a swap of its NMe₂ for the face's Cl", "equation": "Cl* + HfCp(NMe₂)₃ → NMe₂* + Hf(C₅H₅)Cl(NMe₂)₂", "outcome": "DFT's search first gave a path at whose start the molecule had already made a five-fold adduct with the face. DFT drove that back, to a minimum at about -0.59 eV in r²SCAN+rVV10, and the saddle on that way is the one given. The rest of the path has a saddle 0.56 eV lower in r²SCAN+rVV10, and any doubts or notes on a saddle are that part's. The other proposed paths weren't followed again.", "doubts": ["Some of these results are doubtful; see the notes after them."], "values": [{"quantity": "barrier, from the bound molecule to the highest saddle", "eV": {"r²SCAN+rVV10": 0.87, "HSE06-D3(BJ)": 0.94, "optB88-vdW": 0.91, "rev-vdW-DF2": 0.94, "ωB97M-V": 0.81}, "agreement": "The slab's 5 methods with dispersion span 0.13 eV, or 15% of r²SCAN+rVV10's value."}, {"quantity": "energy of the highest saddle, from the reactants apart", "eV": {"r²SCAN+rVV10": 0.25, "HSE06-D3(BJ)": 0.22, "optB88-vdW": 0.07, "rev-vdW-DF2": 0.38, "ωB97M-V": 0.08}, "agreement": "The slab's 5 methods with dispersion agree on the sign, and span 0.31 eV, or 124% of r²SCAN+rVV10's value."}, {"quantity": "reaction energy with all the products on the surface, from the reactants apart", "eV": {"r²SCAN+rVV10": -1.53, "HSE06-D3(BJ)": -1.62, "optB88-vdW": -1.68, "rev-vdW-DF2": -1.39, "ωB97M-V": -1.68}, "agreement": "The slab's 5 methods with dispersion agree on the sign, and span 0.29 eV, or 19% of r²SCAN+rVV10's value."}, {"quantity": "reaction energy with the by-product in the gas, from the reactants apart", "eV": {"r²SCAN+rVV10": -1.1, "HSE06-D3(BJ)": -1.1, "optB88-vdW": -1.06, "rev-vdW-DF2": -1.01, "ωB97M-V": -1.15}, "agreement": "The slab's 5 methods with dispersion agree on the sign, and span 0.14 eV, or 13% of r²SCAN+rVV10's value."}, {"quantity": "desorption energy of the by-product, which includes the surface's relaxation afterwards, with no barrier searched for", "eV": {"r²SCAN+rVV10": 0.44, "HSE06-D3(BJ)": 0.52, "optB88-vdW": 0.62, "rev-vdW-DF2": 0.38, "ωB97M-V": 0.53}, "agreement": "The slab's 5 methods with dispersion agree on the sign, and span 0.24 eV, or 55% of r²SCAN+rVV10's value."}], "states": [{"state": "the saddle", "lengths_Å": {"Si81–N135": 2.81}, "imaginary_wavenumber_per_cm": 75, "bonded_neighbours_Å": {"Si81": "O85 1.62, O78 1.62, O57 1.64, Cl101 2.05", "N135": "C134 1.45, C136 1.46, Hf105 2.12"}, "bader_charges_e": {"Si81": 3.27, "N135": -1.23}, "gap_eV": {"r²SCAN+rVV10": 3.39, "HSE06-D3(BJ)": 4.23}, "dipole_e_Å": -0.25}, {"state": "the path's end", "is": "a minimum", "energy_eV": -1.53, "lengths_Å": {"Hf105–Cl101": 2.4, "N135–Si81": 1.67, "Cl101–Si81": 6.03, "Hf105–N135": 4.85}, "bonded_neighbours_Å": {"Si81": "O57 1.63, O85 1.63, O78 1.63, N135 1.67", "Cl101": "Hf105 2.40", "Hf105": "N117 2.01, N126 2.02, Cl101 2.40, C108 2.47, C109 2.49, C107 2.49, C110 2.55, C106 2.55, C116 2.84", "N135": "C136 1.45, C134 1.45, Si81 1.67"}, "bader_charges_e": {"Si81": 3.33, "Cl101": -0.71, "Hf105": 2.33, "N135": -1.61}, "gap_eV": {"r²SCAN+rVV10": 3.7, "HSE06-D3(BJ)": 4.52}, "dipole_e_Å": -0.23}, {"state": "the surface after the step", "is": "a minimum", "lengths_Å": {"N135–Si81": 1.68}, "bonded_neighbours_Å": {"Si81": "O78 1.63, O85 1.63, O57 1.63, N135 1.68", "N135": "C134 1.45, C136 1.46, Si81 1.68"}, "bader_charges_e": {"Si81": 3.32, "N135": -1.57}, "gap_eV": {"r²SCAN+rVV10": 4.35, "HSE06-D3(BJ)": 5.34}, "band_edges_from_the_vacuum_eV": {"r²SCAN+rVV10": {"highest_filled": -5.89, "lowest_empty": -1.53}, "HSE06-D3(BJ)": {"highest_filled": -6.6, "lowest_empty": -1.26}}, "dipole_e_Å": -0.4}], "vibrations_at_its_top": {"method": "r²SCAN+rVV10, harmonic, with imaginary wavenumbers written as negative", "moving_atoms": "C11H23ClHfN3OSi", "zero_point_energy_less_the_reactants_eV": 0.07, "wavenumbers_per_cm": [3249, 3238, 3232, 3219, 3209, 3109, 3108, 3096, 3089, 3056, 3051, 3003, 2997, 2973, 2970, 2963, 2961, 2934, 2932, 2928, 2927, 2924, 2919, 1516, 1508, 1507, 1497, 1492, 1489, 1484, 1482, 1481, 1471, 1468, 1466, 1466, 1461, 1458, 1452, 1447, 1430, 1427, 1423, 1395, 1389, 1285, 1272, 1270, 1251, 1179, 1159, 1156, 1152, 1150, 1150, 1148, 1112, 1100, 1097, 1086, 1085, 1083, 1079, 1073, 1037, 1036, 1013, 979, 961, 917, 914, 910, 864, 862, 823, 812, 804, 691, 645, 633, 629, 607, 530, 528, 496, 419, 390, 347, 341, 327, 318, 313, 305, 291, 288, 275, 264, 257, 250, 249, 228, 224, 212, 209, 203, 198, 174, 153, 135, 125, 114, 112, 102, 94, 85, 82, 65, 57, 45, 32, 27, 23, -66]}, "positions_Å": {"the saddle": "O57 5.51 11.28 11.60; O78 3.99 13.13 12.48; Si81 5.31 12.28 12.89; O85 6.64 13.20 12.90; Cl101 5.11 10.84 14.34; Hf105 5.75 12.69 17.16; C106 8.08 13.63 16.74; C107 8.05 13.20 18.09; C108 7.91 11.80 18.10; C109 7.84 11.35 16.76; C110 7.94 12.48 15.92; H111 8.18 14.65 16.39; H112 8.12 13.84 18.95; H113 7.86 11.17 18.97; H114 7.71 10.33 16.43; H115 7.90 12.48 14.84; C116 3.99 14.01 19.33; N117 5.13 14.16 18.44; C118 5.76 15.44 18.68; H119 4.28 14.04 20.39; H120 3.26 14.82 19.17; H121 3.48 13.06 19.15; H122 6.58 15.62 17.98; H123 5.04 16.27 18.55; H124 6.16 15.52 19.70; C125 3.69 10.17 17.32; N126 4.66 11.10 17.86; C127 5.00 10.72 19.22; H128 3.37 10.46 16.32; H129 4.09 9.15 17.25; H130 2.80 10.12 17.96; H131 5.51 9.74 19.27; H132 5.65 11.46 19.69; H133 4.10 10.65 19.85; C134 5.42 14.94 15.01; N135 5.07 13.58 15.36; C136 3.65 13.48 15.67; H137 5.16 15.67 15.79; H138 6.49 15.01 14.82; H139 4.90 15.26 14.09; H140 3.44 12.62 16.33; H141 3.04 13.31 14.78; H142 3.27 14.37 16.19", "the surface after the step": "O57 5.44 11.03 11.88; O78 4.02 13.16 12.36; Si81 5.26 12.28 12.91; O85 6.63 13.17 12.84; C134 4.17 12.61 15.41; N135 4.97 11.80 14.50; C136 6.01 11.06 15.20; H137 4.80 13.31 15.98; H138 3.42 13.19 14.87; H139 3.65 11.97 16.12; H140 6.57 10.43 14.51; H141 5.56 10.40 15.95; H142 6.71 11.73 15.71"}, "notes_on_the_results": {"doubts": ["Its top is that of an earlier step, on the one way that DFT traced back from its path's start, and another way might be lower."]}}], "other_sorts_that_were_searched": [{"sort": "scission of its Hf–NMe₂ bond", "equation": "HfCp(NMe₂)₃ → Hf(C₅H₅)(NMe₂)₂* + NMe₂*", "outcome": "The potential ranked it behind those above, so DFT didn't follow it."}], "rates": {"about": "Rates are by transition-state theory, from each named method's energies on r²SCAN+rVV10's structures, with a value for each temperature. The spread is the range of the methods' logarithms. rev-vdW-DF2 and optB88-vdW are close kin, so their agreement shows little. Gases are ideal, with their translation, rigid rotation, symmetry number and spin. Calculated vibrations are r²SCAN+rVV10's harmonic ones, of the whole molecule and of the surface's light atoms that it engages. A small imaginary one counts as real, and any under 50 cm⁻¹ is raised to that. Every site is taken to cover 0.2 nm², to match the calculated one, to ignore its neighbours and to trap each molecule that strikes it while it's empty. Desorption follows from that by detailed balance. “At once” marks a constant over kT/h, about 10¹³ s⁻¹, where this theory fails and no spread is given. A reaction's rate is how fast an unreacted site is converted for good, if that were its only reaction. A product can fall back until its by-product leaves, or until a further step uses it up, which is assumed to take a second. Only the time that a site spends unreacted is counted, so a rate can exceed that step's. The rate includes the wait for a molecule, so it can't exceed the collisions, and methods that all reach that limit may still differ on the barrier. Tunnelling, other conformers and a weakly bound molecule's free gliding are left out, so the spread isn't the whole error. These are single steps on an ideal face, and not rates of growth.", "celsius": [150, 250, 350, 450], "gas_pressure_Pa": 10, "log10_collisions_with_a_site_per_second": [4.1, 4.1, 4.0, 4.0], "the_whole_molecule": {"vibrations": "calculated", "entropy_of_adsorption_J_per_mol_K_at_250_C_and_1_bar": -199, "desorption": {"log10_rate_constant_per_second": {"r²SCAN+rVV10": [12.2, "at once", "at once", "at once"], "rev-vdW-DF2": ["at once", "at once", "at once", "at once"], "optB88-vdW": [9.6, 11.2, 12.3, 13.1], "HSE06-D3(BJ)": [11.1, 12.5, "at once", "at once"], "ωB97M-V": [10.9, 12.4, "at once", "at once"]}}, "log10_share_of_sites_taken_if_it_did_not_react": {"r²SCAN+rVV10": [-8.1, -9.3, -10.1, -10.7], "rev-vdW-DF2": [-8.9, -9.9, -10.6, -11.1], "optB88-vdW": [-5.4, -7.2, -8.3, -9.1], "HSE06-D3(BJ)": [-7.0, -8.4, -9.3, -10.0], "ωB97M-V": [-6.8, -8.3, -9.2, -9.9], "spread": [3.5, 2.7, 2.3, 2.0]}}, "reactions": [{"equation": "Cl* + HfCp(NMe₂)₃ → NMe₂* + Hf(C₅H₅)Cl(NMe₂)₂", "vibrations": "calculated", "over_its_transition_state_from_the_bound_molecule": {"log10_prefactor_per_second_at_250_C": 10.4, "arrhenius_activation_energy_eV_at_250_C": {"r²SCAN+rVV10": 0.88, "rev-vdW-DF2": 0.96, "optB88-vdW": 0.93, "HSE06-D3(BJ)": 0.95, "ωB97M-V": 0.83}, "log10_rate_constant_per_second": {"r²SCAN+rVV10": [-0.1, 1.9, 3.3, 4.3], "rev-vdW-DF2": [-0.9, 1.2, 2.7, 3.8], "optB88-vdW": [-0.6, 1.5, 2.9, 4.0], "HSE06-D3(BJ)": [-0.9, 1.3, 2.7, 3.8], "ωB97M-V": [0.6, 2.5, 3.7, 4.7], "spread": [1.5, 1.3, 1.0, 0.9]}}, "log10_reverse_rate_constant_per_second": {"r²SCAN+rVV10": [-9.7, -5.7, -3.0, -1.0], "rev-vdW-DF2": [-9.7, -5.7, -3.0, -1.0], "optB88-vdW": [-9.3, -5.4, -2.8, -0.8], "HSE06-D3(BJ)": [-10.5, -6.3, -3.5, -1.5], "ωB97M-V": [-9.4, -5.5, -2.8, -0.9], "spread": [1.2, 0.9, 0.7, 0.7]}, "desorption_of_its_by_product": {"log10_rate_constant_per_second": {"r²SCAN+rVV10": ["at once", "at once", "at once", "at once"], "rev-vdW-DF2": ["at once", "at once", "at once", "at once"], "optB88-vdW": [12.1, "at once", "at once", "at once"], "HSE06-D3(BJ)": ["at once", "at once", "at once", "at once"], "ωB97M-V": ["at once", "at once", "at once", "at once"]}}, "log10_chance_that_a_colliding_molecule_reacts_before_it_leaves": {"r²SCAN+rVV10": [-12.3, -11.5, -10.9, -10.4], "rev-vdW-DF2": [-13.9, -12.8, -12.0, -11.3], "optB88-vdW": [-10.2, -9.7, -9.4, -9.2], "HSE06-D3(BJ)": [-12.0, -11.2, -10.7, -10.2], "ωB97M-V": [-10.4, -9.9, -9.5, -9.3], "spread": [3.7, 3.1, 2.6, 2.1]}, "log10_rate_per_site_per_second": {"r²SCAN+rVV10": [-8.2, -7.4, -6.8, -6.4], "rev-vdW-DF2": [-9.8, -8.7, -7.9, -7.3], "optB88-vdW": [-6.1, -5.7, -5.4, -5.1], "HSE06-D3(BJ)": [-7.9, -7.1, -6.6, -6.2], "ωB97M-V": [-6.3, -5.8, -5.5, -5.3], "spread": [3.7, 3.0, 2.5, 2.2]}}]}, "run_times": ["placing of the adsorbate's starts, by geometry alone: 8 s on 4 vCPUs (AMD EPYC).", "relaxations with a learned potential, and not DFT, 2 runs (142 atoms): 1 to 61 s each on one shared H100.", "anneals by molecular dynamics, and relaxations with a learned potential, and not DFT, 2 runs (112 to 142 atoms): 39 to 48 s each on one shared H100.", "search for poses with the learned potential PET-MAD-S 1.6.0 and D3 (142 atoms): 1,696 s on 16 vCPUs (Intel Xeon).", "r²SCAN+rVV10 relaxation, with the learned potential PET-MAD choosing the steps, 11 runs (104 to 142 atoms): 32 to 354 s each on 16 vCPUs (AMD EPYC, Intel Xeon).", "r²SCAN+rVV10 single point, with a search for lower electronic states, 9 runs (104 to 142 atoms): 58 to 329 s each on 16 vCPUs (AMD EPYC, Intel Xeon).", "r²SCAN+rVV10 relaxation of a molecule in the DFT code, with the learned potential PET-MAD choosing the steps, 2 runs (30 to 38 atoms): 79 to 169 s each on 16 vCPUs (AMD EPYC, Intel Xeon).", "r²SCAN+rVV10 single point of a molecule in the DFT code, with a search for lower electronic states, 2 runs (30 to 38 atoms): 49 to 116 s each on 16 vCPUs (AMD EPYC, Intel Xeon).", "search for the step's paths with the learned potential PET-MAD and D3(BJ), 2 runs (142 atoms): 3,366 to 14,305 s each on 16 vCPUs (AMD EPYC, Intel Xeon).", "first guesses at the step's saddles with the learned potential PET-MAD and D3(BJ), 2 runs (142 atoms): 614 to 772 s each on 16 vCPUs (Intel Xeon).", "searches for saddles and their ends with a learned potential, and not DFT, 6 runs (142 atoms): 27 to 430 s each on one shared H100.", "turning groups about their bonds, with no energies, 2 runs: 3 to 4 s each on 4 vCPUs (Intel Xeon).", "checks of the proposed structures with the learned potential PET-MAD and D3(BJ), 2 runs (142 atoms): 579 to 2,868 s each on 8 vCPUs (AMD EPYC).", "r²SCAN+rVV10 search for saddles and their ends in the DFT code, with the learned potential PET-MAD choosing the steps (142 atoms): 5,300 s on 32 vCPUs (AMD EPYC).", "rev-vdW-DF2 single point of a molecule in the DFT code, with a search for lower electronic states, 2 runs (30 to 38 atoms): 27 to 32 s each on 16 vCPUs (AMD EPYC).", "optB88-vdW single point of a molecule in the DFT code, with a search for lower electronic states, 2 runs (30 to 38 atoms): 29 to 33 s each on 16 vCPUs (AMD EPYC).", "HSE06-D3(BJ) single point of a molecule in the DFT code, with a search for lower electronic states (38 atoms): 15 s on one H200.", "ωB97M-V single point of a molecule in the DFT code, with a search for lower electronic states (38 atoms): 43 s on one H200.", "HSE06-D3(BJ) single point of a molecule in the DFT code, with a search for lower electronic states (30 atoms): 155 s on 16 vCPUs (Intel Xeon).", "ωB97M-V single point of a molecule in the DFT code, with a search for lower electronic states (30 atoms): 304 s on 16 vCPUs (Intel Xeon).", "rev-vdW-DF2 single point, with a search for lower electronic states, 3 runs (104 to 142 atoms): 49 to 189 s each on 16 vCPUs (AMD EPYC, Intel Xeon).", "optB88-vdW single point, with a search for lower electronic states, 3 runs (104 to 142 atoms): 42 to 224 s each on 16 vCPUs (AMD EPYC, Intel Xeon).", "HSE06-D3(BJ) single point, with a search for lower electronic states, 3 runs (104 to 142 atoms): 208 to 732 s each on 16 vCPUs (AMD EPYC, Intel Xeon).", "ωB97M-V single point, with a search for lower electronic states, 3 runs (104 to 142 atoms): 459 to 3,191 s each on 16 vCPUs (AMD EPYC, Intel Xeon).", "rev-vdW-DF2 single points on 4 structures in the DFT code, with a search for lower electronic states (142 atoms): 660 s on 16 vCPUs (Intel Xeon).", "optB88-vdW single points on 4 structures in the DFT code, with a search for lower electronic states (142 atoms): 232 s on 16 vCPUs (AMD EPYC).", "HSE06-D3(BJ) single points on 4 structures in the DFT code, with a search for lower electronic states (142 atoms): 896 s on 16 vCPUs (AMD EPYC).", "a run of the DFT code that needed more memory (142 atoms): 3,763 s on 16 vCPUs (Intel Xeon).", "ωB97M-V single points on 4 structures in the DFT code, with a search for lower electronic states (142 atoms): 1,941 s on 32 vCPUs (AMD EPYC).", "r²SCAN+rVV10 force constants by finite differences in the DFT code, 17 runs (30 to 142 atoms): 192 to 3,372 s each on 16 vCPUs (AMD EPYC, Intel Xeon).", "r²SCAN+rVV10 search for saddles and their ends in the DFT code, with the learned potential PET-MAD choosing the steps (142 atoms): 2,051 s on 16 vCPUs (Intel Xeon)."]}